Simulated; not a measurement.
{"formula": "AlAsTe", "space_group": "P2_13", "property": "electric field gradients and quadrupole couplings", "method": {"name": "r²SCAN", "program": "dft", "known_error": "In our tests on 74 crystals, 83 quadrupole couplings of various elements lay typically 10% from the measured ones, and within 25% four times in five, though small ones can be far off."}, "notes": ["The gradients are for atoms at rest. Vzz is the tensor's principal value of largest size. A coupling is the size of eQVzz/h, for the isotope's tabulated quadrupole moment Q (Stone, IAEA, INDC(NDS)-0833, 2021).", "Spin–orbit coupling is left out, which can move the gradients at and beside Te. In our tests it moved some heavy elements' by next to nothing, and Bi's in Bi₂Se₃ by over half."], "caution": "The crystal's structure or ground state is in some doubt; see the notes after the results.", "structure": {"cell": {"a": 6.513}, "sites": [["Al", "4a", 0.2771, 0.2771, 0.2771], ["As", "4a", 0.8648, 0.8648, 0.8648], ["Te", "4a", 0.635, 0.635, 0.635]], "relaxed_in": "r²SCAN", "starting_structure": "a calculated one from the Alexandria database"}, "values": {"sites": {"Al": {"Vzz_1e21_V_per_m2": 1.01, "asymmetry": 0.0, "isotope": "27Al", "quadrupole_coupling_size_MHz": 3.57, "highest_NQR_line_MHz": 1.07}, "As": {"Vzz_1e21_V_per_m2": 28.9, "asymmetry": 0.0, "Vzz_axis": "along ⟨111⟩ (towards a neighbouring Te)", "isotope": "75As", "quadrupole_coupling_size_MHz": 217, "highest_NQR_line_MHz": 109}, "Te": {"Vzz_1e21_V_per_m2": 43.1, "asymmetry": 0.0}}}, "ground_state": {"method": "r²SCAN", "program": "dft", "energy_above_hull_meV_per_atom": 92, "magnetic_order": "none"}, "notes_on_the_results": {"notes": ["Among the atoms of As, Vzz lies along 4 different directions.", "By Löwdin's projections, As's p orbital along the axis of Vzz holds 0.94 electrons, and the two across it 1.34 each on average. These counts move charge from anions to cations, so they compare only between sites with like neighbours, and to about 0.03 electron. In our tests such counts followed large changes of a gradient, but not always those of about 10%.", "The remaining notes are on the crystal's structure and ground state.", "Without spin–orbit coupling, a narrow gap in r²SCAN of a compound of Sb, Te, Hg or Tl can be too wide as well as too narrow."]}, "run_times": {"this_property": ["r²SCAN single point with electric field gradients (12 atoms, 128 k-points): 10 s on 4 vCPUs (AMD EPYC).", "r²SCAN single point (12 atoms, 128 k-points): 13 s on 4 vCPUs (AMD EPYC).", "Together these used 92 vCPU-seconds."]}}